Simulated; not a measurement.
{"formula": "IrAl", "space_group": "Pm-3m", "property": "phonon-limited electrical resistivity", "method": {"name": "Harmonic phonons and their coupling to the electrons by linear response in PBEsol, with spin–orbit coupling, and then the Boltzmann equation, whose result our own script scales to the converged plasma energy", "program": "dft", "known_error": "In our tests on 16 heavy metals it gave 0.6 to 1.3 times the measured resistivities, and typically 0.85 times."}, "notes": ["The mesh of phonons stands for a supercell 13 Å wide. The electrons' smearing of 0.4 eV, with which the phonons were calculated, can hide a weak charge-density wave. For the sums over the Fermi surface, the phonons and their coupling were interpolated onto a much denser mesh.", "The wire is a square one along an edge of the cubic cell, whose walls scatter every electron diffusely. Wires in other directions may differ: in our two tests on cubic metals, they gave up to 7% more in NiAl, and about twice as much in ReO₃.", "In our tests on 19 superconductors, which were without spin–orbit coupling, λ in PBEsol missed the value inferred from experiment by a factor of 1.4 on average.", "It's in PBEsol since we don't run r²SCAN's linear response with spin–orbit coupling."], "caution": "Some of these results are doubtful; see the notes after them.", "values": {"resistivity_300K_microohm_cm": 4.6, "resistivity_rise_300K_percent_per_K": 0.38, "resistivity_77K_microohm_cm": 0.7, "resistivity_of_8nm_wire_along_best_of_three_axes_300K_microohm_cm": 43, "current_weighted_mean_free_path_300K_nm": 86, "drude_lifetime_300K_fs": 67, "electronic_thermal_conductivity_by_wiedemann_franz_300K_W_per_m_K": 160, "plasma_energy_eV": 4.0, "root_mean_square_fermi_speed_1e6_m_per_s": 0.65, "states_of_both_spins_at_fermi_level_per_eV_per_atom": 0.2, "electron_phonon_coupling_lambda": 0.1, "transport_electron_phonon_coupling": 0.07, "phonon_energy_below_which_half_of_the_transport_coupling_lies_meV": 15, "phonon_energy_below_which_half_of_the_resistivity_at_77K_lies_meV": 14}, "structure": {"cell": {"a": 2.993}, "sites": [["Ir", "1a", 0, 0, 0], ["Al", "1b", 0.5, 0.5, 0.5]], "relaxed_in": "r²SCAN", "starting_structure": "a calculated one from the Materials Project"}, "ground_state": {"method": "r²SCAN", "program": "dft", "energy_above_hull_meV_per_atom": 0, "magnetic_order": "none"}, "notes_on_the_results": {"notes": ["The values aren't for the structure given, but for the one to which it relaxes again in PBEsol without spin–orbit coupling, where its volume is 0.4% smaller.", "In μΩ cm, the resistivity is 1207 times the transport coupling, λ_tr, over the square of the plasma energy in eV, times 0.93 for how fully 300 K excites the phonons, and times 0.90 for the rest: the current favours the states that scatter least, and the bands change within kT of the Fermi level. The rise with temperature and the value at 77 K are by Ziman's formula, which at 77 K lay 10 to 80% above the full Boltzmann equation in our tests.", "The mean free path isn't scaled to the converged plasma energy, and its convergence with the mesh for the Fermi surface wasn't checked. With an eighth of the points on the mesh for the Fermi surface, the resistivity comes out 1% higher, and the wire's differs by under 1%. The full mesh's density of states is within 3% of the converged one. The phonons' own mesh wasn't refined. At q = (0.5, 0, 0) and q = (0.5, 0.5, 0) in the reciprocal axes of the cell that is given, where a distortion would double the primitive cell, the phonons are merely interpolated, so an instability there could be missed."]}, "run_times": {"this_property": ["PBEsol single point (2 atoms, 500 k-points): 3 s on 4 vCPUs (Intel Xeon).", "PBEsol relaxation, 2 runs (2 atoms): 5 s (3,456 k-points, 5 steps) and 6 s (8,788 k-points, 4 steps) on 4 vCPUs (Intel Xeon).", "PBEsol+SOC DFPT electron–phonon coupling with its ground state, Boltzmann resistivity and Eliashberg equations (2 atoms, 1,458 k-points, 54-point q-mesh, 27,648-point fine k- and q-mesh): 8.4 min on 16 vCPUs (AMD EPYC).", "Together these used 2.3 vCPU-hours."]}}